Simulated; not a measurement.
{"series": "A molecule breaks one of a surface atom's bonds (the etchant: H₂O; the surface: Ge(110), with one H on each top Ge atom; the site: 1; the bond: to *Ge (a back bond); the atom's end groups: (OH)₃; the atom's bonds to the solid: 1; the earlier steps: 2 × H₂O)", "what_changes": "the proton's relay", "about": "These values are gathered from the members' own records, and the series may have further members that aren't given here. A pair of members is compared in the methods that have both. The methods disagree on it if two put it in opposite orders, each by more than any stated margin, and it's otherwise too close to tell if one is within that margin. Signs are counted likewise. A percentage is null where the mean size is within the margin. Agreement between methods doesn't show that they're right.", "quantities": [{"quantity": "the adsorption energy, in eV", "methods_and_checks": ["Plane-wave PAW DFT on slabs in VASP 6.6.1, with no zero-point terms. A learned potential proposed the structures, r²SCAN+rVV10 converged them, and any other method is a single point on those. Where 17 saddles from the same search were set against experiments, mostly for small molecules on silicon and metals, r²SCAN+rVV10's energy from the gas was off by 0.38 eV on average (70% of their mean size), and too low in 16. Against seven measured activation energies of eliminations from silanes, halodisilanes and germanes in the gas, r²SCAN+rVV10 with zero-point terms was off by 0.18 eV on average (8%), and missed our mark on the changes between like reactions (0.28 eV off, or about 100% of their mean size). On those molecules ωB97M-V (7%) and CCSD(T) (5%) met our marks. The highest step of one atom's removal didn't predict the measured activation energies of eight whole etches of Si and SiO₂, and missed our mark. Three of those, all by halogens or their atoms, had a stage for which no path to a stable product was found, and the other five were off by 0.8 eV on average (about 80%). These checks, and any counts of repeated searches, are from calculations in our DFT code, another code. The quickest 26 of 28 steps that were searched afresh in both codes had the same sort of outcome, though in one a search found only a part of the path. Their r²SCAN+rVV10 barriers and other energies differed by a mean 0.018 eV (under 2%), and by at most 0.05 eV but for two reaction energies (0.13 and 0.28 eV), whose searches probably found different products. The other 2 weren't compared. RPBE has no dispersion term, so can put a state that dispersion binds, as it does a large adsorbed molecule, far too high. The methods' agreement is therefore also counted without it. A value “on a cluster” is a hybrid's on the slab, corrected to the named method on a cluster that is cut from it, and so isn't independent of that hybrid's."], "members": [{"member": "NH₃", "note": "Earlier steps left its group in a pit, and the value includes the relief of any strain there.", "r²SCAN+rVV10": -1.02, "HSE06-D3(BJ)": -0.98, "rev-vdW-DF2": -0.98, "RPBE": -0.45, "ωB97M-V on a cluster": -0.92}, {"member": "none", "note": "Its own record lists a doubt. Earlier steps left its group in a pit, and the value includes the relief of any strain there.", "r²SCAN+rVV10": -0.51, "HSE06-D3(BJ)": -0.47, "rev-vdW-DF2": -0.46, "RPBE": -0.17, "ωB97M-V on a cluster": -0.45}], "agreement": {"margin": 0.03, "all methods but RPBE and ωB97M-V on a cluster": {"on_each_member's_sign": {"agree": 2, "disagree": 0}, "on_each_pair's_order": {"agree": 1, "disagree": 0}}, "all methods": {"on_each_member's_sign": {"agree": 2, "disagree": 0}, "on_each_pair's_order": {"agree": 1, "disagree": 0}}, "HSE06-D3(BJ) against r²SCAN+rVV10": {"on_each_member's_sign": {"agree": 2, "disagree": 0}, "on_each_pair's_order": {"agree": 1, "disagree": 0}, "mean_difference": 0.04, "mean_absolute_difference_as_percent_of_the_mean_size": 5.2, "mean_absolute_difference_in_changes_between_members_as_percent_of_their_mean_size": 0.0}, "rev-vdW-DF2 against r²SCAN+rVV10": {"on_each_member's_sign": {"agree": 2, "disagree": 0}, "on_each_pair's_order": {"agree": 1, "disagree": 0}, "mean_difference": 0.045, "mean_absolute_difference_as_percent_of_the_mean_size": 5.9, "mean_absolute_difference_in_changes_between_members_as_percent_of_their_mean_size": 2.0}, "RPBE against r²SCAN+rVV10": {"on_each_member's_sign": {"agree": 2, "disagree": 0}, "on_each_pair's_order": {"agree": 1, "disagree": 0}, "mean_difference": 0.455, "mean_absolute_difference_as_percent_of_the_mean_size": 59.5, "mean_absolute_difference_in_changes_between_members_as_percent_of_their_mean_size": 45.1}, "ωB97M-V on a cluster against r²SCAN+rVV10": {"on_each_member's_sign": {"agree": 2, "disagree": 0}, "on_each_pair's_order": {"agree": 1, "disagree": 0}, "mean_difference": 0.08, "mean_absolute_difference_as_percent_of_the_mean_size": 10.5, "mean_absolute_difference_in_changes_between_members_as_percent_of_their_mean_size": 7.8}}}, {"quantity": "the reaction energy, in eV", "methods_and_checks": ["Plane-wave PAW DFT on slabs in VASP 6.6.1, with no zero-point terms. A learned potential proposed the structures, r²SCAN+rVV10 converged them, and any other method is a single point on those. Where 17 saddles from the same search were set against experiments, mostly for small molecules on silicon and metals, r²SCAN+rVV10's energy from the gas was off by 0.38 eV on average (70% of their mean size), and too low in 16. Against seven measured activation energies of eliminations from silanes, halodisilanes and germanes in the gas, r²SCAN+rVV10 with zero-point terms was off by 0.18 eV on average (8%), and missed our mark on the changes between like reactions (0.28 eV off, or about 100% of their mean size). On those molecules ωB97M-V (7%) and CCSD(T) (5%) met our marks. The highest step of one atom's removal didn't predict the measured activation energies of eight whole etches of Si and SiO₂, and missed our mark. Three of those, all by halogens or their atoms, had a stage for which no path to a stable product was found, and the other five were off by 0.8 eV on average (about 80%). These checks, and any counts of repeated searches, are from calculations in our DFT code, another code. The quickest 26 of 28 steps that were searched afresh in both codes had the same sort of outcome, though in one a search found only a part of the path. Their r²SCAN+rVV10 barriers and other energies differed by a mean 0.018 eV (under 2%), and by at most 0.05 eV but for two reaction energies (0.13 and 0.28 eV), whose searches probably found different products. The other 2 weren't compared. RPBE has no dispersion term, so can put a state that dispersion binds, as it does a large adsorbed molecule, far too high. The methods' agreement is therefore also counted without it. A value “on a cluster” is a hybrid's on the slab, corrected to the named method on a cluster that is cut from it, and so isn't independent of that hybrid's. A relay comes back unchanged, so it can't change this energy. Any differences here only show which forms of the surface and the product each case's search found."], "members": [{"member": "NH₃", "note": "Earlier steps left its group in a pit, and the value includes the relief of any strain there.", "r²SCAN+rVV10": -0.74, "HSE06-D3(BJ)": -0.65, "rev-vdW-DF2": -0.68, "RPBE": -1.77, "ωB97M-V on a cluster": -0.81}, {"member": "none", "note": "Its own record lists a doubt. Earlier steps left its group in a pit, and the value includes the relief of any strain there.", "r²SCAN+rVV10": -0.73, "HSE06-D3(BJ)": -0.65, "rev-vdW-DF2": -0.69, "RPBE": -1.77, "ωB97M-V on a cluster": -0.79}], "agreement": {"margin": 0.03, "all methods but RPBE and ωB97M-V on a cluster": {"on_each_member's_sign": {"agree": 2, "disagree": 0}, "on_each_pair's_order": {"agree": 0, "disagree": 0, "too_close_to_tell": 1}}, "all methods": {"on_each_member's_sign": {"agree": 2, "disagree": 0}, "on_each_pair's_order": {"agree": 0, "disagree": 0, "too_close_to_tell": 1}}, "HSE06-D3(BJ) against r²SCAN+rVV10": {"on_each_member's_sign": {"agree": 2, "disagree": 0}, "on_each_pair's_order": {"agree": 0, "disagree": 0, "too_close_to_tell": 1}, "mean_difference": 0.085, "mean_absolute_difference_as_percent_of_the_mean_size": 11.6, "mean_absolute_difference_in_changes_between_members_as_percent_of_their_mean_size": null}, "rev-vdW-DF2 against r²SCAN+rVV10": {"on_each_member's_sign": {"agree": 2, "disagree": 0}, "on_each_pair's_order": {"agree": 0, "disagree": 0, "too_close_to_tell": 1}, "mean_difference": 0.05, "mean_absolute_difference_as_percent_of_the_mean_size": 6.8, "mean_absolute_difference_in_changes_between_members_as_percent_of_their_mean_size": null}, "RPBE against r²SCAN+rVV10": {"on_each_member's_sign": {"agree": 2, "disagree": 0}, "on_each_pair's_order": {"agree": 0, "disagree": 0, "too_close_to_tell": 1}, "mean_difference": -1.04, "mean_absolute_difference_as_percent_of_the_mean_size": 140.8, "mean_absolute_difference_in_changes_between_members_as_percent_of_their_mean_size": null}, "ωB97M-V on a cluster against r²SCAN+rVV10": {"on_each_member's_sign": {"agree": 2, "disagree": 0}, "on_each_pair's_order": {"agree": 0, "disagree": 0, "too_close_to_tell": 1}, "mean_difference": -0.065, "mean_absolute_difference_as_percent_of_the_mean_size": 8.8, "mean_absolute_difference_in_changes_between_members_as_percent_of_their_mean_size": null}}}]}